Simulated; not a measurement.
{"formula": "SrCaZnAs2", "space_group": "Cmc2_1", "property": "band gap's change with temperature", "method": {"name": "the non-adiabatic theory of Allen, Heine and Cardona, with r²SCAN's electrons and harmonic phonons from displaced atoms in a supercell, and a learned potential's thermal expansion", "program": "VASP 6.6.1, with our DFT code for the Born charges, the electronic permittivity and the expansion's effect on the gap; UPET 0.3.1 for the learned potentials; phonopy 4.13.0 to test the phonons; and our own scripts for the force constants, the longest polar waves, Fröhlich's estimate and the expansion", "known_error": "In our tests on tetrahedral group IV, III–V and II–VI semiconductors, 12 slopes near 300 K were typically 12% off measurement, mostly too gentle, and 15 zero-point shifts 40% off (most against the values in Miglio et al., arXiv:2011.12765), mostly too large in size, but other crystals may err far more: in LiH the method missed nearly all of the gap's measured fall from 0 to 300 K."}, "notes": ["Each shift, and each change of the cell, is from the static crystal, whose atoms are at rest. A band edge's shift is positive upward in energy. The edges' wave vectors are the ground state's, and a real or warm crystal may order its valleys otherwise. Excitons, spin–orbit coupling and the phonons' anharmonicity are left out.", "The thermal expansion is by the quasi-harmonic approximation to first order, in the learned potential PET-OMAD, on a structure that the potential relaxed and DFT didn't. Its strains are put on the cell that is given, and DFT gives their effect on the gap.", "Such potentials' expansions are typically 10 to 20% off measurement, and sometimes far more, and they often err on which axis expands more.", "The phonons were calculated in one supercell, of 80 atoms and with one wave vector for its electrons, and interpolated to a mesh of 18×18×12, with a correction for longer polar waves.", "The interpolation has the atoms' dipoles but not their quadrupoles, which overstates the piezoelectric coupling to sound, and can steepen the gap's fall by a few hundredths of a meV/K.", "The vibrations are calculated without rVV10, in the cell that was relaxed with it.", "Fröhlich's binding, αħω, is what the field of the polar phonons alone would give a carrier at its band edge, and is only for comparison. Its mass is the square of the mean of √m over directions and over the edge's bands, a polar phonon's energy from the edge.", "A band edge's k is in the reciprocal vectors of the cell that is given.", "The gap at 300 K is the ground state's gap plus the shift, so it has that gap's error."], "caution": "Some of these results are doubtful; see the notes after them.", "values": {"slope_at_300_K_meV_per_K": -0.09, "zero_point_shift_meV": -43, "shift_at_300_K_meV": -59, "change_from_0_to_300_K_meV": -16, "band_gap_at_300_K_in_r²SCAN+rVV10_eV": 0.98, "by_vibrations_at_a_fixed_lattice": {"slope_at_300_K_meV_per_K": -0.17, "zero_point_shift_meV": -51, "shift_at_300_K_meV": -85}, "by_thermal_expansion": {"slope_at_300_K_meV_per_K": 0.07, "zero_point_shift_meV": 8, "shift_at_300_K_meV": 26}, "valence_edge_at_a_fixed_lattice": {"at": "Γ", "slope_at_300_K_meV_per_K": 0.05, "zero_point_shift_meV": 23, "shift_at_300_K_meV": 33}, "conduction_edge_at_a_fixed_lattice": {"at": "the zone-boundary point k = (0, 1, 0)", "slope_at_300_K_meV_per_K": -0.12, "zero_point_shift_meV": -28, "shift_at_300_K_meV": -53}, "frohlich_coupling": {"hole": 0.76, "electron": 0.71}, "frohlich_binding_meV": {"hole": 20, "electron": 18}, "frohlich_mass_m_e": {"hole": 0.48, "electron": 0.4}, "mean_electronic_permittivity": 9.1, "mean_static_permittivity": 16.1, "mean_polar_phonon_meV": 26, "mean_phonon_meV": 18, "rms_displacement_along_one_axis_pm": {"Ca": {"0 K": 5.0, "300 K": 9.6}, "Zn": {"0 K": 4.8, "300 K": 10.5}, "As": {"0 K": 4.2, "300 K": 9.1}, "Sr": {"0 K": 4.6, "300 K": 11.0}}, "volume_change_in_a_learned_potential_percent": {"0 K": 0.56, "300 K": 1.74}, "axes_change_at_300_K_in_a_learned_potential_percent": {"a": 0.41, "b": 0.35, "c": 0.97}}, "structure": {"cell": {"a": 4.261, "b": 16.57, "c": 6.993}, "sites": [["Sr", "4a", 0, 0.2024, 0], ["Ca", "4a", 0, 0.025, 0.3083], ["Zn", "4a", 0, 0.408, 0.1511], ["As", "4a", 0, 0.1641, 0.5573], ["As", "4a", 0, 0.44, 0.5195]], "relaxed_in": "r²SCAN+rVV10", "starting_structure": "a guess, made by putting other elements into another crystal's structure, and relaxing or resizing it with learned potentials"}, "ground_state": {"method": "r²SCAN+rVV10", "program": "our DFT code", "energy_above_hull_meV_per_atom": 0, "band_gap_eV": 1.04, "magnetic_order": "none"}, "notes_on_the_results": {"notes": ["A second learned potential, PET-MAD, gives its own expansion, likewise of a structure that it relaxed, which moves the gap by +6 meV at 0 K and +17 meV at 300 K, with a slope of +0.041 meV/K.", "Halving that mesh moves the shifts at 0 and 300 K by 12 and 10 meV, and the slope by 0.01 meV/K.", "The conduction edge's shift was taken 0.04 Å⁻¹ from it, at the nearest point that the sums' meshes hold, which makes it less sure.", "In VASP's runs for the vibrations, the gap between the wave vectors of the ground state's edges is 1.06 eV before any shift.", "The remaining notes are on the crystal's structure and ground state.", "At its size, the gap in r²SCAN+rVV10 is typically 20 to 40% too narrow, by our tests, and can be under half the real one."]}, "run_times": {"this_property": ["Our DFT code, r²SCAN single point (10 atoms, 135 k-points): 23 s on 4 vCPUs (Intel Xeon).", "Our DFT code, r²SCAN DFPT permittivity and Born charges with their ground state (10 atoms, 135 k-points, 288-point k-mesh for the density and further k-points of its own for the field's response): 99 s on 16 vCPUs (AMD EPYC).", "The learned potential PET-OMAD, relaxation, and quasi-harmonic phonons in supercells (10-atom unit cell): 94 s on 4 vCPUs (AMD EPYC).", "Our DFT code, r²SCAN+rVV10 single point, 7 runs (10 atoms, 162 k-points): 26 to 29 s each on 4 vCPUs (Intel Xeon), summing to 3.2 min.", "Our DFT code, r²SCAN+rVV10 single point with band energies, 7 runs (10 atoms, 48 k-points): from 15 s (bands at 27 k-points) to 30 s (bands at 50 k-points) on 4 vCPUs (Intel Xeon), summing to 2.6 min.", "The learned potential PET-MAD, relaxation, and quasi-harmonic phonons in supercells (10-atom unit cell): 1.8 min on 4 vCPUs (AMD EPYC)."]}}